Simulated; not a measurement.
{"formula": "YSc2AlS6", "space_group": "R3", "property": "effective masses", "method": {"name": "r²SCAN without spin–orbit coupling or phonons, as the bare bands' conductivity masses, averaged over each edge's carriers at 300 K", "program": "The DFT code and BoltzTraP2 26.3.1", "known_error": "In our tests against HSE06 with spin–orbit coupling, r²SCAN's mean masses were 8% off for the electrons of 12 semiconductors and 13% off for the holes of nine, which were mostly too light."}, "notes": ["A carrier's mass is the harmonic mean over directions.", "The distance to the next band is the least at one k-point, among the states within 0.1 eV of the edge.", "Coordinates of k are in the reciprocal axes of the conventional cell.", "The remaining notes are on the crystal's structure and ground state.", "The gap in r²SCAN is typically 20 to 30% too narrow, by our tests."], "values": {"electron_mass_mₑ": 1.2, "electron_masses_by_direction_mₑ": {"in the ab plane": 1.0, "along c": 2.1}, "electron_density_of_states_mass_mₑ": 3.9, "effective_density_of_conduction_states_at_300_K_per_cm3": 1.9e+20, "conduction_bottom_at": "zone-boundary point k = (0, 0.5, 1)", "distance_to_the_next_conduction_band_eV": 0.19, "hole_mass_mₑ": 0.89, "hole_masses_by_direction_mₑ": {"in the ab plane": 1.4, "along c": 0.53}, "hole_density_of_states_mass_mₑ": 0.99, "effective_density_of_valence_states_at_300_K_per_cm3": 2.5e+19, "valence_top_at": "Γ", "distance_to_the_next_valence_band_eV": 0.0}, "structure": {"cell": {"a": 6.472, "c": 17.521}, "sites": [["Y", "3a", 0, 0, 0], ["Sc", "3a", 0, 0, 0.1977], ["Sc", "3a", 0, 0, 0.7024], ["Al", "3a", 0, 0, 0.5072], ["S", "9b", 0.0039, 0.3521, 0.7724], ["S", "9b", 0.0508, 0.6833, 0.2653]], "relaxed_in": "r²SCAN", "starting_structure": "a calculated one from the Alexandria database"}, "ground_state": {"method": "r²SCAN", "program": "dft", "energy_above_hull_meV_per_atom": 88, "magnetic_order": "none"}, "run_times": {"this_property": ["r²SCAN single point with band energies (10 atoms, 50 k-points, bands at 56 k-points): 13 s on 4 vCPUs (AMD EPYC).", "r²SCAN single point with band energies, 4 runs (10 atoms, 50 k-points): from 13 s (bands at 320 k-points) to 15 s (bands at 266 k-points) on 16 vCPUs (AMD EPYC), summing to 57 s.", "BoltzTraP2, band interpolation and Boltzmann transport (10 atoms, 6 bands, 580 irreducible k-points): 9 s on 4 vCPUs (Intel Xeon).", "Together these used 17 vCPU-minutes."]}}